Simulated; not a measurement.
{"series": "The ions of P(NHMe)X2, in the gas", "what_changes": "the ligand X", "about": "These values are gathered from the members' own records, and the series may have further members that aren't given here. A pair of members is compared in the methods that have both. The methods disagree on it if two put it in opposite orders, each by more than any stated margin, and it's otherwise too close to tell if one is within that margin. Signs are counted likewise. A percentage is null where the mean size is within the margin. Agreement between methods doesn't show that they're right.", "quantities": [{"quantity": "the vertical ionisation energy, in eV", "methods_and_checks": ["Single points in PySCF, in a triple-zeta basis with diffuse functions (quadruple zeta for CCSD(T)), on ωB97X-D3(BJ) structures, with a shared spin–orbit shift and, unless the value is vertical, zero-point energy. A member may never have been made. The check that follows covers only the members that are marked as within it. On 58 measured vertical ionisation energies of main-group molecules (all closed-shell, and mostly halides, hydrides and organics), ωB97M-V is off by a mean of 0.14 eV (1.3%), which passes the limit of 3% that was set beforehand, as do its trends."], "members": [{"member": "PH2(NHMe) (X = H)", "ωB97M-V": 9.34, "PBE0-D3(BJ)": 9.21, "r²SCAN-D4": 9.1, "B2GP-PLYP-D3(BJ)": 9.34, "CCSD(T)": 9.41}, {"member": "PMe2(NHMe) (X = Me)", "ωB97M-V": 8.55, "PBE0-D3(BJ)": 8.36, "r²SCAN-D4": 8.26, "B2GP-PLYP-D3(BJ)": 8.45, "CCSD(T)": 8.6}, {"member": "PCl2(NHMe) (X = Cl)", "ωB97M-V": 9.88, "PBE0-D3(BJ)": 9.69, "r²SCAN-D4": 9.49, "B2GP-PLYP-D3(BJ)": 9.8, "CCSD(T)": 9.92}], "agreement": {"margin": 0.05, "all methods": {"on_each_member's_sign": {"agree": 3, "disagree": 0}, "on_each_pair's_order": {"agree": 3, "disagree": 0}}, "PBE0-D3(BJ) against ωB97M-V": {"on_each_member's_sign": {"agree": 3, "disagree": 0}, "on_each_pair's_order": {"agree": 3, "disagree": 0}, "mean_difference": -0.17, "mean_absolute_difference_as_percent_of_the_mean_size": 1.8, "mean_absolute_difference_in_changes_between_members_as_percent_of_their_mean_size": 4.5}, "r²SCAN-D4 against ωB97M-V": {"on_each_member's_sign": {"agree": 3, "disagree": 0}, "on_each_pair's_order": {"agree": 3, "disagree": 0}, "mean_difference": -0.307, "mean_absolute_difference_as_percent_of_the_mean_size": 3.3, "mean_absolute_difference_in_changes_between_members_as_percent_of_their_mean_size": 11.3}, "B2GP-PLYP-D3(BJ) against ωB97M-V": {"on_each_member's_sign": {"agree": 3, "disagree": 0}, "on_each_pair's_order": {"agree": 3, "disagree": 0}, "mean_difference": -0.06, "mean_absolute_difference_as_percent_of_the_mean_size": 0.6, "mean_absolute_difference_in_changes_between_members_as_percent_of_their_mean_size": 7.5}, "CCSD(T) against ωB97M-V": {"on_each_member's_sign": {"agree": 3, "disagree": 0}, "on_each_pair's_order": {"agree": 3, "disagree": 0}, "mean_difference": 0.0533, "mean_absolute_difference_as_percent_of_the_mean_size": 0.6, "mean_absolute_difference_in_changes_between_members_as_percent_of_their_mean_size": 2.3}}}, {"quantity": "the adiabatic ionisation energy, in eV", "methods_and_checks": ["Single points in PySCF, in a triple-zeta basis with diffuse functions (quadruple zeta for CCSD(T)), on ωB97X-D3(BJ) structures, with a shared spin–orbit shift and, unless the value is vertical, zero-point energy. A member may never have been made. Each ion has the lowest form that any start reached. Other isomers weren't searched for, and may lie lower. The check that follows covers only the members that are marked as within it. On 34 measured adiabatic ionisation energies of main-group molecules (mostly small hydrides, halides and alkyls, and none of Ga, In, Sn or Zn), ωB97M-V is off by a mean of 0.16 eV (1.6%), which passes the limit of 3% that was set beforehand, as do its trends."], "members": [{"member": "PH2(NHMe) (X = H)", "ωB97M-V": 8.22, "PBE0-D3(BJ)": 8.05, "r²SCAN-D4": 7.96, "B2GP-PLYP-D3(BJ)": 8.11, "CCSD(T)": 8.25}, {"member": "PMe2(NHMe) (X = Me)", "ωB97M-V": 7.34, "PBE0-D3(BJ)": 7.12, "r²SCAN-D4": 7.04, "B2GP-PLYP-D3(BJ)": 7.22, "CCSD(T)": 7.38}, {"member": "PCl2(NHMe) (X = Cl)", "ωB97M-V": 8.86, "PBE0-D3(BJ)": 8.65, "r²SCAN-D4": 8.55, "B2GP-PLYP-D3(BJ)": 8.75, "CCSD(T)": 8.87}], "agreement": {"margin": 0.05, "all methods": {"on_each_member's_sign": {"agree": 3, "disagree": 0}, "on_each_pair's_order": {"agree": 3, "disagree": 0}}, "PBE0-D3(BJ) against ωB97M-V": {"on_each_member's_sign": {"agree": 3, "disagree": 0}, "on_each_pair's_order": {"agree": 3, "disagree": 0}, "mean_difference": -0.2, "mean_absolute_difference_as_percent_of_the_mean_size": 2.5, "mean_absolute_difference_in_changes_between_members_as_percent_of_their_mean_size": 3.3}, "r²SCAN-D4 against ωB97M-V": {"on_each_member's_sign": {"agree": 3, "disagree": 0}, "on_each_pair's_order": {"agree": 3, "disagree": 0}, "mean_difference": -0.29, "mean_absolute_difference_as_percent_of_the_mean_size": 3.6, "mean_absolute_difference_in_changes_between_members_as_percent_of_their_mean_size": 3.3}, "B2GP-PLYP-D3(BJ) against ωB97M-V": {"on_each_member's_sign": {"agree": 3, "disagree": 0}, "on_each_pair's_order": {"agree": 3, "disagree": 0}, "mean_difference": -0.113, "mean_absolute_difference_as_percent_of_the_mean_size": 1.4, "mean_absolute_difference_in_changes_between_members_as_percent_of_their_mean_size": 0.7}, "CCSD(T) against ωB97M-V": {"on_each_member's_sign": {"agree": 3, "disagree": 0}, "on_each_pair's_order": {"agree": 3, "disagree": 0}, "mean_difference": 0.0267, "mean_absolute_difference_as_percent_of_the_mean_size": 0.3, "mean_absolute_difference_in_changes_between_members_as_percent_of_their_mean_size": 2.0}}}, {"quantity": "the peak of the total cross section for ionisation by electrons, in Å²", "methods_and_checks": ["The binary-encounter-Bethe (BEB) model, on PySCF's Hartree–Fock orbitals with its threshold moved to DFT's ionisation energy, or on G₀W₀'s levels from ωB97X-D3(BJ). Both have core potentials beyond Ne. On 13 measured peak cross sections of main-group molecules (etchants, CO2 and halides of Si, Ga, Ge and Sn), BEB on Hartree–Fock's levels is off by a mean of 1.54 Å² (20.6%), and it misses the limits that were set beforehand (20% in values, 50% in their differences, and 85% of those with the right sign). On those 13, BEB on G₀W₀'s levels is off by 22.7%, and misses the limits too. On 7 more (alcohols, oxides of nitrogen and C2H2), which are too few to judge, the two are off by 12.5% and 20.6%, or 16.1% and 19.5% with a rough value for SiMe4."], "members": [{"member": "PH2(NHMe) (X = H)", "BEB on Hartree–Fock's levels": 9.52, "BEB on G₀W₀'s levels": 10.1}, {"member": "PMe2(NHMe) (X = Me)", "BEB on Hartree–Fock's levels": 14.5, "BEB on G₀W₀'s levels": 16.2}, {"member": "PCl2(NHMe) (X = Cl)", "BEB on Hartree–Fock's levels": 14.1, "BEB on G₀W₀'s levels": 15.8}], "agreement": {"BEB on G₀W₀'s levels against BEB on Hartree–Fock's levels": {"on_each_member's_sign": {"agree": 3, "disagree": 0}, "on_each_pair's_order": {"agree": 3, "disagree": 0}, "mean_difference": 1.33, "mean_absolute_difference_as_percent_of_the_mean_size": 10.4, "mean_absolute_difference_in_changes_between_members_as_percent_of_their_mean_size": 22.5}}}, {"quantity": "the mean static electronic polarisability, in Å³", "methods_and_checks": ["ωB97M-V without its VV10 term, in PySCF, with all electrons in x2c-TZVPPall and diffuse functions. The polarisability is the electronic part alone, from the dipole in small static fields. The check that follows covers only the members that are marked as within it. On 16 measured polarisabilities (of hydrides, halides, three metallocenes and OsO4), ωB97M-V is off by a mean of 0.31 Å³ (3.6%), which passes the limit of 6% that was set beforehand, as do its trends."], "members": [{"member": "PH2(NHMe) (X = H)", "ωB97M-V": 7.53}, {"member": "PMe2(NHMe) (X = Me)", "ωB97M-V": 11.2}, {"member": "PCl2(NHMe) (X = Cl)", "ωB97M-V": 11.3}]}]}